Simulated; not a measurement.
{"formula": "Y6SnP2S3", "space_group": "C2/m", "property": "optical response and colour of a metal", "method": {"name": "r²SCAN", "program": "dft", "known_error": "In our tests on 21 metals, its reflectance near 633 nm missed the measured one by 4 percentage points in the median, but by 19 to 28 in copper, TiN and AuAl₂, and in an earlier test by 38 in VN."}, "notes": ["The spectrum is that of independent particles, without local fields or spin–orbit coupling. The free electrons' damping isn't calculated, but taken as 0.1 eV. The transitions between bands are smeared by 0.1 eV, and their lifetimes, which would smooth peaks and dips, are left out.", "A reflectance is a flat surface's at normal incidence, and the colour is that of its mirror reflection in daylight. They and ε are means over polarisations. The film is free-standing and has that mean ε, and the sunlight is AM1.5G. The sphere is far smaller than the wavelength, and a value for a range is a mean over photon energy.", "The lowest plasmon is taken as the first energy at which ε₁ rises through zero with an ε₂ under 2, or under 5 if that zero is sharp. The strongest peak of energy loss can lie far higher. Over 8 eV ε₁ often grazes zero, so the plasmon can be many eV wide, and another zero could have counted. Its energy hasn't been tested against measurement."], "values": {"unscreened_plasma_energy_of_free_electrons_eV": 3.78, "least_unscreened_plasma_energy_over_polarisations_eV": 3.53, "polarisation_of_plasmon_and_onset": "in the direction in which the crystal conducts best", "lowest_plasmon_eV": 16.58, "interband_onset_eV": null, "reflectance_percent": {"450 nm": 28, "550 nm": 27, "633 nm": 30, "650 nm": 31}, "permittivity_at_633_nm": {"ε1": 2.9, "ε2": 6.9}, "interband_ε2": {"0.5 eV": 23, "0.75 eV": 11, "1 eV": 6.2, "1.25 eV": 5.0, "1.5 eV": 5.9, "2 eV": 6.6, "3 eV": 6.6, "5 eV": 7.0}, "colour_CIELAB": {"L*": 60, "a*": 3, "b*": 0, "C*": 3}, "sunlight_absorbed_by_an_opaque_piece_percent": 60, "daylight_through_a_10_nm_film_percent": 54, "width_of_hyperbolic_range_eV": 0.0, "absorption_of_a_small_sphere_in_water_um2_per_um3": {"400 to 700 nm": 17, "700 to 1350 nm": 15}, "mean_interband_ε2_from_800_to_2500_nm": 8.8}, "structure": {"cell": {"a": 17.607, "b": 4.017, "c": 8.116, "beta": 102.94}, "sites": [["Y", "4i", 0.1704, 0, 0.5785], ["Y", "4i", 0.1718, 0, 0.095], ["Y", "4i", 0.4974, 0, 0.7342], ["Sn", "2a", 0, 0, 0], ["P", "4i", 0.3321, 0, 0.6636], ["S", "2c", 0, 0, 0.5], ["S", "4i", 0.3333, 0, 0.1683]], "relaxed_in": "r²SCAN", "starting_structure": "a calculated one from the Alexandria database"}, "ground_state": {"method": "r²SCAN", "program": "dft", "energy_above_hull_meV_per_atom": 51, "magnetic_order": "none"}, "notes_on_the_results": {"notes": ["The free electrons' plasma energy is 3.78 eV (3.9 nearly perpendicular to the bc plane, 3.8 along b and 3.5 at 6° from c). The plasmon is given for light polarised in the direction in which the crystal conducts best. That polarisation's ε₁ first rises through zero at 1.32 eV, but with an ε₂ of 4.1 that is too damped to count as a plasmon. With such a loss a zero counts only if its width is under a fifth of its energy, and this one's width is 0.37 eV. The lowest zero that is sharp, or has little loss, is the plasmon at 16.58 eV.", "Up to 8 eV, the mean ε₂ of the transitions between bands has a local peak of 7.3 at 5.6 eV. For light polarised in the direction in which the crystal conducts best, the ε₂ of the transitions between bands is already over 1 at 0.3 eV, the lowest energy that is looked at, so no onset is given. A clear window, in which it stays under 1 just above the plasmon, is looked for only where the plasmon lies under 5 eV.", "At 633 nm, depending on the polarisation, the reflectance runs from 28 to 33%, a contrast of 6 points by the unrounded values.", "Between 0.5 and 5 eV, a small sphere of it in water absorbs with its most prominent peak at 1.23 eV, where its cross-section for each volume is 23 μm² per μm³ and ε is −2.3 + 4.0i for the polarisation that absorbs most. By 5 eV that cross-section has risen further, to 40. The sphere's plasmon needs ε₁ near −3.5 and a small ε₂.", "From 6.63 eV to 7.36 eV, ε₁ is negative for one polarisation and positive for another, and that is the widest of several such stretches. But to count as hyperbolic it has to be larger in size than ε₂ in both, and no such range is 0.05 eV wide. Within that stretch it comes nearest at 7.12 eV, where ε is −0.69 + 6.4i along b and 0.79 + 7.0i at 38° from c."]}, "run_times": {"this_property": ["r²SCAN single point with independent-particle optics (12 atoms, 240 k-points, 120-point k-mesh for the optics, 164 bands, k·p interpolation between the k-points): 46 s on 16 vCPUs (AMD EPYC)."]}}